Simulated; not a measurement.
{"material": "amorphous Pr₂Si₂O₇ on GaP", "family": "amorphous insulators on silicon, germanium and other cubic channels", "design": {"channel": "GaP", "host": "Pr", "guest": "Si", "share": 0.5, "nitrogen": 0}, "what": "one periodic stack of amorphous Pr₂Si₂O₇ and GaP(001), with two interfaces", "formula": "Ga48Pr22O89P40Si22", "method": "A stack is periodic, with two abrupt interfaces on GaP(001), and has no native oxide, interlayer, hydrogen or fixed charge. Both of the channel's faces end in Ga. The insulator has just enough extra anions to take the electrons of the faces' cut bonds. The insulator was melted and quenched between the faces by the learned potential PET-MAD, with every mass set to 25 u, under restraints that keep the channel whole, its back bonds free of anions, the anions apart and the film unpolarised. Then r²SCAN relaxed it for up to about eight steps at one k-point, with the channel's inner planes held, and lined up the two sides by the potentials at their atoms. The insulator's edges are medians over 6 cells of the glass alone, which PET-MAD quenched and r²SCAN relaxed. They are from PBE0 with 1/ε∞ of exact exchange, in one snapshot of PET-MAD's zero-point and 300 K vibrations. The channel's edges are HSE06's at r²SCAN's lattice, with the valence edge raised as spin–orbit coupling raises r²SCAN's. The code is our DFT code, but for the channel's lattice and spin–orbit shift and the glass's ε∞, which are VASP's.", "check_against_measurements": {"summary": "This method failed its check, against internal photoemission from one group on 12 channels and photoemission from seven groups on silicon. Between channels, a change in the insulator's conduction edge over the channel's valence edge was 0.68 eV off (root mean square), where 0.5 was allowed and predicting no change gives 0.70. A change of insulator was 0.69 eV off for electrons, against 0.64, and 0.87 for holes, against 0.92. Without silica, both were about twice as far off as predicting no change. Against internal photoemission, the conduction edges of insulators other than silica lay 0.5 eV too low on silicon, on average, and 0.5 eV too high on germanium. Barriers for holes were 0.7 eV too high on average, and Al₂O₃'s and HfO₂'s on silicon 0.9 to 2.3 eV too high. Nine of the alloy channels weren't compared, SiGe among them. The channel's gap, which the barrier for electrons subtracts, is unchecked, as are the density, the permittivity and the bonds.", "properties": {}}, "known_limit": "Where our DFT code holds a lanthanide's 4f shell in the core, it uses pslibrary's PAW files with an added f projector. That projector was set by agreement with VASP, so a repeat in VASP isn't wholly independent.", "caveats": ["The potential feels no long-range field, and it sets where the ions near the interface end up, and so the interface's dipole. Melting eight pairs again in r²SCAN moved their mean barriers by up to 0.7 eV, and the standard errors leave that out.", "A stack has a gap if r²SCAN gives it over 0.3 eV at its one k-point. The others are averaged in, and the mean is unsound if they are the majority.", "The learned potential treated Pr as La. DFT has Pr with its 4f shell in the core, so the edges leave out any 4f levels.", "By our own rule, a cell is partly crystallised if its cations' strongest Bragg peak is over half a perfect crystal's. Glassy ones have 0.15 to 0.4 of it, and some lie between.", "The hybrid's gaps of these glasses can miss those of real films by about 2 eV either way. Silica's is 9.9 eV against a measured 8.9 (Afanas'ev and Stesmans, 2000)."], "this_stack": {"electron_barrier_ev": 2.06, "hole_barrier_ev": 2.468, "r2scan_gap_at_one_k_point_ev": 2.083}, "mean_of_all_stacks": {"electron_barrier_ev": 2.136, "hole_barrier_ev": 2.391, "percent_with_a_gap": 100.0}, "partly_crystallised": false, "strongest_bragg_peak_of_the_cations": 0.179, "mean_atom_of_the_channel_faces": {"bonds_to_insulator_anions": 2.0, "bonds_to_insulator_cations": 0.0, "bonds_along_the_face": 0.0, "share_with_under_four_bonds": 0.062}, "largest_force_left_ev_angstrom": 0.168, "quench_ps": 13.8, "structure_from_learned_potential": {"lattice_angstrom": [[10.9, 0.0, 0.0], [0.0, 10.9, 0.0], [0.0, 0.0, 32.11]], "sites_fractional": [["Ga", 0.0307, 0.0246, 0.4226], ["Ga", 0.2366, 0.2639, 0.413], ["Ga", 0.0146, 0.5142, 0.428], ["Ga", 0.2935, 0.7445, 0.4276], ["Ga", 0.5036, 0.0292, 0.4269], ["Ga", 0.7509, 0.2082, 0.4259], ["Ga", 0.4689, 0.4495, 0.4298], ["Ga", 0.7588, 0.7713, 0.4207], ["P", 0.1179, 0.3949, 0.3758], ["P", 0.3691, 0.1255, 0.38], ["P", 0.1403, 0.867, 0.388], ["P", 0.3899, 0.6097, 0.3827], ["P", 0.6282, 0.3596, 0.3877], ["P", 0.8841, 0.1164, 0.3785], ["P", 0.6187, 0.8837, 0.3829], ["P", 0.8688, 0.621, 0.3853], ["Ga", 0.9988, 0.253, 0.3378], ["Ga", 0.2488, 0.9934, 0.3397], ["Ga", 0.002, 0.7507, 0.3423], ["Ga", 0.2563, 0.5072, 0.3372], ["Ga", 0.5025, 0.2502, 0.34], ["Ga", 0.7502, 0.9978, 0.3383], ["Ga", 0.5028, 0.7483, 0.34], ["Ga", 0.7429, 0.4941, 0.3418], ["P", 0.125, 0.125, 0.297], ["P", 0.375, 0.375, 0.297], ["P", 0.125, 0.625, 0.297], ["P", 0.375, 0.875, 0.297], ["P", 0.625, 0.125, 0.297], ["P", 0.875, 0.375, 0.297], ["P", 0.625, 0.625, 0.297], ["P", 0.875, 0.875, 0.297], ["Ga", 0.0, 0.0, 0.2546], ["Ga", 0.25, 0.25, 0.2546], ["Ga", 0.0, 0.5, 0.2546], ["Ga", 0.25, 0.75, 0.2546], ["Ga", 0.5, 0.0, 0.2546], ["Ga", 0.75, 0.25, 0.2546], ["Ga", 0.5, 0.5, 0.2546], ["Ga", 0.75, 0.75, 0.2546], ["P", 0.125, 0.375, 0.2122], ["P", 0.375, 0.125, 0.2122], ["P", 0.125, 0.875, 0.2122], ["P", 0.375, 0.625, 0.2122], ["P", 0.625, 0.375, 0.2122], ["P", 0.875, 0.125, 0.2122], ["P", 0.625, 0.875, 0.2122], ["P", 0.875, 0.625, 0.2122], ["Ga", 0.0, 0.25, 0.1697], ["Ga", 0.25, 0.0, 0.1697], ["Ga", 0.0, 0.75, 0.1697], ["Ga", 0.25, 0.5, 0.1697], ["Ga", 0.5, 0.25, 0.1697], ["Ga", 0.75, 0.0, 0.1697], ["Ga", 0.5, 0.75, 0.1697], ["Ga", 0.75, 0.5, 0.1697], ["P", 0.125, 0.125, 0.1273], ["P", 0.375, 0.375, 0.1273], ["P", 0.125, 0.625, 0.1273], ["P", 0.375, 0.875, 0.1273], ["P", 0.625, 0.125, 0.1273], ["P", 0.875, 0.375, 0.1273], ["P", 0.625, 0.625, 0.1273], ["P", 0.875, 0.875, 0.1273], ["Ga", 0.0058, 0.995, 0.0881], ["Ga", 0.252, 0.252, 0.0836], ["Ga", 0.004, 0.4966, 0.0823], ["Ga", 0.2503, 0.7477, 0.0825], ["Ga", 0.4966, 0.0041, 0.084], ["Ga", 0.7537, 0.2483, 0.0856], ["Ga", 0.4992, 0.5029, 0.083], ["Ga", 0.7531, 0.7467, 0.0853], ["P", 0.1253, 0.3635, 0.035], ["P", 0.3873, 0.1414, 0.0396], ["P", 0.1252, 0.8807, 0.0432], ["P", 0.3664, 0.6183, 0.0354], ["P", 0.6484, 0.3895, 0.0436], ["P", 0.8859, 0.1193, 0.0468], ["P", 0.624, 0.8734, 0.0436], ["P", 0.8863, 0.632, 0.0413], ["Ga", 0.0104, 0.2112, 0.9954], ["Ga", 0.2349, 0.0261, 0.0046], ["Ga", 0.9911, 0.7731, 0.9976], ["Ga", 0.2745, 0.4508, 0.99], ["Ga", 0.5218, 0.2854, 0.0003], ["Ga", 0.7825, 0.974, 0.0089], ["Ga", 0.5215, 0.733, 0.0017], ["Ga", 0.7552, 0.5307, 0.9962], ["O", 0.392, 0.413, 0.8808], ["O", 0.7649, 0.4343, 0.7955], ["O", 0.312, 0.295, 0.6023], ["O", 0.4197, 0.0657, 0.4822], ["Si", 0.9414, 0.2821, 0.7016], ["O", 0.7819, 0.8173, 0.4734], ["Pr", 0.2261, 0.8328, 0.778], ["O", 0.0176, 0.7021, 0.7064], ["O", 0.8588, 0.2389, 0.4689], ["O", 0.5098, 0.7919, 0.9435], ["Pr", 0.636, 0.7508, 0.8044], ["O", 0.5934, 0.4525, 0.5622], ["Si", 0.4385, 0.803, 0.5721], ["O", 0.5444, 0.4978, 0.4789], ["O", 0.7203, 0.6732, 0.8884], ["O", 0.5744, 0.3041, 0.8248], ["O", 0.5368, 0.7596, 0.6057], ["O", 0.6356, 0.2692, 0.953], ["Si", 0.8713, 0.125, 0.8598], ["Pr", 0.9457, 0.212, 0.5913], ["O", 0.0053, 0.5602, 0.7699], ["O", 0.1804, 0.9498, 0.7195], ["O", 0.64, 0.1042, 0.4516], ["O", 0.6226, 0.4011, 0.639], ["O", 0.3362, 0.9085, 0.8964], ["Si", 0.7998, 0.5459, 0.8958], ["O", 0.7449, 0.0597, 0.9609], ["O", 0.2876, 0.2601, 0.7864], ["Pr", 0.1029, 0.6305, 0.8955], ["O", 0.8234, 0.1272, 0.812], ["Si", 0.0029, 0.2595, 0.4776], ["O", 0.9204, 0.5384, 0.8668], ["Pr", 0.493, 0.2193, 0.8943], ["O", 0.8271, 0.5183, 0.944], ["O", 0.2557, 0.2304, 0.8987], ["Si", 0.3076, 0.1406, 0.6054], ["O", 0.391, 0.6721, 0.5523], ["O", 0.0711, 0.7941, 0.6318], ["O", 0.9817, 0.1902, 0.6642], ["O", 0.7036, 0.436, 0.8786], ["O", 0.5921, 0.6177, 0.6826], ["Pr", 0.3439, 0.8791, 0.6707], ["O", 0.1688, 0.4321, 0.855], ["O", 0.3603, 0.6438, 0.689], ["O", 0.5253, 0.9377, 0.6769], ["O", 0.5632, 0.5477, 0.8286], ["O", 0.5259, 0.0238, 0.9248], ["Si", 0.5077, 0.4251, 0.5204], ["O", 0.9848, 0.8125, 0.7764], ["Pr", 0.7283, 0.4598, 0.714], ["Pr", 0.2894, 0.2277, 0.5167], ["Pr", 0.6833, 0.8262, 0.6883], ["O", 0.4049, 0.8638, 0.4486], ["O", 0.0444, 0.65, 0.4608], ["Pr", 0.1336, 0.0522, 0.8897], ["O", 0.0807, 0.3679, 0.6042], ["O", 0.0395, 0.4, 0.4684], ["Si", 0.324, 0.7916, 0.8645], ["O", 0.1209, 0.1036, 0.9692], ["Pr", 0.6138, 0.0934, 0.5301], ["O", 0.3549, 0.4619, 0.5294], ["O", 0.8932, 0.2561, 0.9563], ["Pr", 0.9714, 0.5591, 0.6035], ["O", 0.4037, 0.1068, 0.5689], ["Pr", 0.6086, 0.0797, 0.7938], ["Pr", 0.7298, 0.8958, 0.9098], ["Si", 0.2489, 0.3778, 0.8941], ["O", 0.2589, 0.6047, 0.7685], ["O", 0.9921, 0.2121, 0.8621], ["Pr", 0.3683, 0.4598, 0.8046], ["O", 0.8289, 0.4061, 0.5957], ["Si", 0.4299, 0.9188, 0.9366], ["O", 0.8171, 0.982, 0.5363], ["Pr", 0.5165, 0.5717, 0.9135], ["Si", 0.8787, 0.899, 0.5005], ["Si", 0.3773, 0.9266, 0.4943], ["Si", 0.9625, 0.7854, 0.6662], ["Pr", 0.9173, 0.0098, 0.7506], ["O", 0.2171, 0.3447, 0.6764], ["O", 0.1789, 0.8008, 0.8512], ["O", 0.1063, 0.1764, 0.4456], ["O", 0.5034, 0.2796, 0.516], ["Si", 0.212, 0.3814, 0.6273], ["O", 0.4248, 0.1111, 0.8384], ["O", 0.0299, 0.2516, 0.7429], ["O", 0.9004, 0.9071, 0.6856], ["O", 0.6539, 0.9236, 0.8423], ["Si", 0.6554, 0.4275, 0.8291], ["O", 0.6988, 0.2248, 0.5795], ["Pr", 0.1276, 0.9029, 0.5697], ["O", 0.9307, 0.5704, 0.535], ["O", 0.5113, 0.7488, 0.7442], ["O", 0.8007, 0.2577, 0.7174], ["O", 0.3415, 0.9302, 0.9754], ["O", 0.072, 0.7248, 0.9519], ["O", 0.9805, 0.7995, 0.5225], ["O", 0.1692, 0.1071, 0.587], ["O", 0.7961, 0.6725, 0.7457], ["O", 0.4101, 0.7991, 0.8242], ["O", 0.384, 0.0544, 0.7622], ["O", 0.417, 0.3797, 0.9683], ["Si", 0.7644, 0.1969, 0.9433], ["O", 0.965, 0.9804, 0.4711], ["Pr", 0.2227, 0.158, 0.7159], ["O", 0.4985, 0.495, 0.7423], ["Si", 0.6853, 0.3659, 0.595], ["O", 0.2464, 0.525, 0.6254], ["O", 0.7575, 0.1722, 0.8914], ["O", 0.3383, 0.663, 0.889], ["O", 0.8542, 0.7002, 0.6465], ["O", 0.321, 0.8621, 0.5954], ["Si", 0.023, 0.6557, 0.5103], ["Pr", 0.9786, 0.3819, 0.8127], ["Pr", 0.1641, 0.5343, 0.7107], ["O", 0.9463, 0.4297, 0.6897], ["O", 0.3036, 0.6411, 0.4731], ["O", 0.916, 0.9933, 0.8786], ["O", 0.6133, 0.6069, 0.9784], ["O", 0.8564, 0.8559, 0.9762], ["O", 0.4795, 0.8834, 0.5305], ["O", 0.1963, 0.0451, 0.8158], ["Pr", 0.4705, 0.5556, 0.6233], ["O", 0.1569, 0.6365, 0.5368], ["O", 0.2063, 0.4595, 0.935], ["Si", 0.2973, 0.6028, 0.5206], ["O", 0.2401, 0.9174, 0.5097], ["Si", 0.3205, 0.1204, 0.8028], ["O", 0.7215, 0.9415, 0.7538], ["Si", 0.4818, 0.625, 0.7185], ["Si", 0.9428, 0.6863, 0.7534], ["O", 0.343, 0.342, 0.4488], ["O", 0.3182, 0.0936, 0.6523], ["O", 0.0494, 0.2229, 0.5235]]}, "structure_after_r2scan": {"lattice_angstrom": [[10.9, 0.0, 0.0], [0.0, 10.9, 0.0], [0.0, 0.0, 32.11]], "sites_fractional": [["Ga", 0.0272, 0.0277, 0.4255], ["Ga", 0.2316, 0.2644, 0.4148], ["Ga", 0.0098, 0.5161, 0.4295], ["Ga", 0.2911, 0.7473, 0.4305], ["Ga", 0.4947, 0.0252, 0.4302], ["Ga", 0.7433, 0.2064, 0.4285], ["Ga", 0.4636, 0.4495, 0.4317], ["Ga", 0.7544, 0.7725, 0.4226], ["P", 0.1142, 0.3957, 0.3771], ["P", 0.3653, 0.1251, 0.3819], ["P", 0.1389, 0.8704, 0.3901], ["P", 0.3869, 0.6119, 0.3844], ["P", 0.6237, 0.3587, 0.3892], ["P", 0.8807, 0.118, 0.3803], ["P", 0.6159, 0.8856, 0.3838], ["P", 0.865, 0.622, 0.3863], ["Ga", 0.9971, 0.2521, 0.3385], ["Ga", 0.2477, 0.9931, 0.3403], ["Ga", 0.0013, 0.7507, 0.3433], ["Ga", 0.2553, 0.5064, 0.3381], ["Ga", 0.5002, 0.2487, 0.3409], ["Ga", 0.7497, 0.9975, 0.3389], ["Ga", 0.502, 0.7478, 0.3407], ["Ga", 0.7413, 0.4931, 0.3424], ["P", 0.125, 0.125, 0.297], ["P", 0.375, 0.375, 0.297], ["P", 0.125, 0.625, 0.297], ["P", 0.375, 0.875, 0.297], ["P", 0.625, 0.125, 0.297], ["P", 0.875, 0.375, 0.297], ["P", 0.625, 0.625, 0.297], ["P", 0.875, 0.875, 0.297], ["Ga", 0.0, 0.0, 0.2546], ["Ga", 0.25, 0.25, 0.2546], ["Ga", 0.0, 0.5, 0.2546], ["Ga", 0.25, 0.75, 0.2546], ["Ga", 0.5, 0.0, 0.2546], ["Ga", 0.75, 0.25, 0.2546], ["Ga", 0.5, 0.5, 0.2546], ["Ga", 0.75, 0.75, 0.2546], ["P", 0.125, 0.375, 0.2122], ["P", 0.375, 0.125, 0.2122], ["P", 0.125, 0.875, 0.2122], ["P", 0.375, 0.625, 0.2122], ["P", 0.625, 0.375, 0.2122], ["P", 0.875, 0.125, 0.2122], ["P", 0.625, 0.875, 0.2122], ["P", 0.875, 0.625, 0.2122], ["Ga", 0.0, 0.25, 0.1697], ["Ga", 0.25, 0.0, 0.1697], ["Ga", 0.0, 0.75, 0.1697], ["Ga", 0.25, 0.5, 0.1697], ["Ga", 0.5, 0.25, 0.1697], ["Ga", 0.75, 0.0, 0.1697], ["Ga", 0.5, 0.75, 0.1697], ["Ga", 0.75, 0.5, 0.1697], ["P", 0.125, 0.125, 0.1273], ["P", 0.375, 0.375, 0.1273], ["P", 0.125, 0.625, 0.1273], ["P", 0.375, 0.875, 0.1273], ["P", 0.625, 0.125, 0.1273], ["P", 0.875, 0.375, 0.1273], ["P", 0.625, 0.625, 0.1273], ["P", 0.875, 0.875, 0.1273], ["Ga", 0.0049, 0.9956, 0.0871], ["Ga", 0.2492, 0.254, 0.083], ["Ga", 0.002, 0.4976, 0.0819], ["Ga", 0.2486, 0.7492, 0.0822], ["Ga", 0.4952, 0.0054, 0.0831], ["Ga", 0.7524, 0.2484, 0.085], ["Ga", 0.4985, 0.5025, 0.0821], ["Ga", 0.7506, 0.7486, 0.0848], ["P", 0.118, 0.3631, 0.0346], ["P", 0.3838, 0.1444, 0.039], ["P", 0.1241, 0.8812, 0.0418], ["P", 0.3618, 0.6182, 0.0358], ["P", 0.6452, 0.3865, 0.0423], ["P", 0.8799, 0.1159, 0.0458], ["P", 0.6207, 0.8726, 0.0423], ["P", 0.8823, 0.6326, 0.0414], ["Ga", 0.0001, 0.2107, 0.9942], ["Ga", 0.2298, 0.0315, 0.0033], ["Ga", 0.9892, 0.7696, 0.9963], ["Ga", 0.2668, 0.4537, 0.9897], ["Ga", 0.5145, 0.2879, 0.9975], ["Ga", 0.7799, 0.9695, 0.006], ["Ga", 0.5156, 0.7312, 0.0006], ["Ga", 0.7491, 0.5309, 0.9963], ["O", 0.3898, 0.4068, 0.8807], ["O", 0.7538, 0.4432, 0.7961], ["O", 0.2641, 0.2821, 0.5998], ["O", 0.4047, 0.0653, 0.4859], ["Si", 0.9129, 0.2868, 0.7086], ["O", 0.7752, 0.8195, 0.4753], ["Pr", 0.1849, 0.8386, 0.7793], ["O", 0.9909, 0.6995, 0.7056], ["O", 0.8518, 0.2416, 0.4709], ["O", 0.4941, 0.7864, 0.943], ["Pr", 0.6014, 0.7673, 0.7965], ["O", 0.5741, 0.4502, 0.5657], ["Si", 0.4309, 0.8038, 0.5777], ["O", 0.5377, 0.4914, 0.4817], ["O", 0.7132, 0.6762, 0.8926], ["O", 0.5654, 0.3139, 0.8235], ["O", 0.5362, 0.7482, 0.6065], ["O", 0.6183, 0.2609, 0.949], ["Si", 0.8703, 0.1254, 0.8592], ["Pr", 0.9221, 0.2053, 0.595], ["O", 0.9804, 0.564, 0.7702], ["O", 0.1117, 0.9719, 0.7266], ["O", 0.63, 0.1041, 0.4551], ["O", 0.5984, 0.3961, 0.6422], ["O", 0.3236, 0.9016, 0.894], ["Si", 0.7924, 0.5488, 0.8974], ["O", 0.7341, 0.054, 0.9585], ["O", 0.2903, 0.2501, 0.7808], ["Pr", 0.1005, 0.6182, 0.8958], ["O", 0.8293, 0.1308, 0.8107], ["Si", 0.9946, 0.2638, 0.481], ["O", 0.9139, 0.5406, 0.8687], ["Pr", 0.4903, 0.2087, 0.8861], ["O", 0.8229, 0.5149, 0.9449], ["O", 0.2611, 0.2204, 0.8966], ["Si", 0.2573, 0.1305, 0.6072], ["O", 0.3723, 0.6795, 0.5554], ["O", 0.0393, 0.7583, 0.6268], ["O", 0.9603, 0.1815, 0.676], ["O", 0.6924, 0.4433, 0.8789], ["O", 0.5651, 0.6166, 0.682], ["Pr", 0.3546, 0.9074, 0.682], ["O", 0.1658, 0.423, 0.8539], ["O", 0.3297, 0.6368, 0.6876], ["O", 0.5315, 0.9583, 0.6647], ["O", 0.5503, 0.5586, 0.8292], ["O", 0.5241, 0.0111, 0.9163], ["Si", 0.4936, 0.4226, 0.523], ["O", 0.9541, 0.8134, 0.7749], ["Pr", 0.7006, 0.4645, 0.7145], ["Pr", 0.2746, 0.2333, 0.5168], ["Pr", 0.6648, 0.8173, 0.6815], ["O", 0.4068, 0.8633, 0.4531], ["O", 0.0378, 0.6574, 0.4605], ["Pr", 0.1276, 0.05, 0.8895], ["O", 0.0455, 0.3671, 0.6118], ["O", 0.0349, 0.4029, 0.4705], ["Si", 0.3074, 0.7866, 0.8613], ["O", 0.1127, 0.1058, 0.9682], ["Pr", 0.6014, 0.0909, 0.5311], ["O", 0.3431, 0.4649, 0.5316], ["O", 0.8755, 0.254, 0.9572], ["Pr", 0.9469, 0.5544, 0.5988], ["O", 0.3408, 0.0908, 0.5681], ["Pr", 0.6301, 0.0953, 0.788], ["Pr", 0.7222, 0.8962, 0.9045], ["Si", 0.2472, 0.3687, 0.893], ["O", 0.2358, 0.602, 0.7701], ["O", 0.9893, 0.2134, 0.864], ["Pr", 0.3558, 0.4598, 0.8053], ["O", 0.8052, 0.3997, 0.5973], ["Si", 0.4227, 0.9162, 0.9326], ["O", 0.8017, 0.9874, 0.5374], ["Pr", 0.5088, 0.5709, 0.9126], ["Si", 0.8693, 0.9045, 0.5026], ["Si", 0.369, 0.9244, 0.4986], ["Si", 0.9342, 0.7639, 0.6622], ["Pr", 0.9036, 0.0064, 0.7373], ["O", 0.2019, 0.356, 0.6767], ["O", 0.159, 0.7941, 0.852], ["O", 0.1028, 0.1793, 0.4505], ["O", 0.4864, 0.2764, 0.5212], ["Si", 0.1859, 0.3832, 0.627], ["O", 0.4407, 0.1016, 0.8249], ["O", 0.0152, 0.2816, 0.7476], ["O", 0.8753, 0.8941, 0.6754], ["O", 0.6531, 0.9279, 0.8364], ["Si", 0.6436, 0.4396, 0.8291], ["O", 0.6758, 0.2176, 0.5834], ["Pr", 0.1287, 0.8824, 0.574], ["O", 0.9117, 0.5762, 0.5305], ["O", 0.4757, 0.7696, 0.7344], ["O", 0.7766, 0.2501, 0.7265], ["O", 0.3406, 0.9509, 0.9712], ["O", 0.0786, 0.7112, 0.9543], ["O", 0.9721, 0.8058, 0.5246], ["O", 0.1147, 0.0837, 0.5981], ["O", 0.7673, 0.6712, 0.7439], ["O", 0.3851, 0.8012, 0.8192], ["O", 0.3443, 0.0311, 0.7517], ["O", 0.4131, 0.393, 0.9692], ["Si", 0.7508, 0.1922, 0.9413], ["O", 0.9546, 0.9859, 0.473], ["Pr", 0.1868, 0.1715, 0.7166], ["O", 0.4815, 0.5145, 0.7461], ["Si", 0.6623, 0.3602, 0.5983], ["O", 0.2298, 0.52, 0.6177], ["O", 0.7503, 0.171, 0.889], ["O", 0.3295, 0.6567, 0.8845], ["O", 0.8238, 0.6754, 0.6464], ["O", 0.319, 0.8563, 0.606], ["Si", 0.0105, 0.6625, 0.5095], ["Pr", 0.9614, 0.3858, 0.8145], ["Pr", 0.1352, 0.5344, 0.7134], ["O", 0.9079, 0.4286, 0.6924], ["O", 0.298, 0.6398, 0.475], ["O", 0.9109, 0.9933, 0.8786], ["O", 0.6065, 0.6047, 0.9786], ["O", 0.8573, 0.8538, 0.9739], ["O", 0.4708, 0.89, 0.5368], ["O", 0.2028, 0.04, 0.8184], ["Pr", 0.4473, 0.5548, 0.6231], ["O", 0.1415, 0.6363, 0.5371], ["O", 0.1987, 0.4475, 0.9339], ["Si", 0.2848, 0.6061, 0.5227], ["O", 0.2333, 0.8936, 0.5118], ["Si", 0.32, 0.1068, 0.7957], ["O", 0.696, 0.9351, 0.7468], ["Si", 0.4522, 0.6311, 0.7164], ["Si", 0.9141, 0.686, 0.7527], ["O", 0.3373, 0.3428, 0.4505], ["O", 0.2871, 0.0983, 0.655], ["O", 0.0361, 0.2311, 0.5281]]}, "definitions": "The barrier for holes is the channel's valence edge less the insulator's, and that for electrons is the insulator's conduction edge less the channel's. By our own rule, the glass's valence edge passes over one filled level for every 20 anions, which in oxides usually puts it 0.2 to 0.7 eV under the highest, and with nitrogen can put it further. Its conduction edge passes over up to as many empty levels that are spread over fewer than ten atoms.", "run_times": ["r²SCAN and HSE06 on the channel's crystal in our DFT code (8 atoms): 15 s on 16 vCPUs (AMD EPYC).", "melt, quench and vibrations of the glass with PET-MAD, 6 runs (99 atoms): 2,233 to 3,428 s each on 4 vCPUs (AMD EPYC).", "r²SCAN relaxation of the glass in our DFT code, 6 runs (99 atoms): 174 to 683 s each on 16 vCPUs (AMD EPYC, Intel Xeon).", "levels of the glass in our DFT code, once with HSE06 and twice with dielectric-dependent PBE0, 6 runs (99 atoms): 172 to 386 s each on 16 vCPUs (AMD EPYC, Intel Xeon).", "melt and quench of the insulator on the channel with PET-MAD, 10 runs (221 atoms): 524 to 1,483 s each on 16 vCPUs (AMD EPYC, Intel Xeon).", "r²SCAN relaxation of the stack in our DFT code, 10 runs (221 atoms): 180 to 525 s each on 16 vCPUs (AMD EPYC, Intel Xeon)."]}